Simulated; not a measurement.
{"formula": "C6H10S2", "space_group": "P2_1/c", "property": "orbital make-up of the electronic states", "method": {"name": "r²SCAN+rVV10, with Löwdin's projections of the states", "program": "our DFT code", "known_error": "In our tests on 61 crystals, our DFT code and VASP agreed within 0.05 eV on a centre and 1 point on a share nine times in ten, but another choice of orbitals often changes a share by 10 to 60% of itself, and typically moves a centre by 0.1 eV, or by 0.3 for an early metal's d and 0.7 for a metal's p."}, "notes": ["Our DFT code projects the states on free atoms' orbitals, made orthogonal by Löwdin's method, and our own script averages over energy, so counts and shares are approximate.", "A shell's centre is the mean energy of the middle 80% of its filled states, over all its element's atoms, and its marks are the means around their 10% and 90% points. Its count includes its share of the bonds, so a formally empty shell has one too.", "Energies are from the valence-band top, and states are counted down to −12 eV, or −17 for C 2p and S 3p. A shell may have gaps between its marks, so its centre is a mean and needn't be a level. Weight in a distant band can pull a mark far out, and the centre too.", "The shares of the highest filled and the lowest empty state are means over any states that are degenerate with them. Those within 0.3 eV can differ, since a flatter band nearby can outweigh that state.", "The rest of the states lies in shells that aren't named, such as most elements' outer s, or in no orbital, as between the atoms.", "The remaining notes are on the crystal's structure and ground state.", "In a crystal of molecules, the gap in r²SCAN+rVV10 was typically 35 to 45% narrower than by G₀W₀ in our tests."], "structure": {"cell": {"a": 5.243, "b": 13.642, "c": 11.258, "beta": 111.14}, "sites": [["C", "4e", 0.0192, 0.1402, 0.0709], ["C", "4e", 0.1556, 0.6599, 0.5632], ["C", "4e", 0.157, 0.0675, 0.6992], ["C", "4e", 0.2497, 0.0886, 0.1042], ["C", "4e", 0.2904, 0.0626, 0.6187], ["C", "4e", 0.4241, 0.1485, 0.5858], ["H", "4e", 0.0461, 0.6729, 0.3565], ["H", "4e", 0.0578, 0.0039, 0.7211], ["H", "4e", 0.1011, 0.614, 0.6296], ["H", "4e", 0.1463, 0.1362, 0.7461], ["H", "4e", 0.3162, 0.0556, 0.0324], ["H", "4e", 0.2979, -0.006, 0.5708], ["H", "4e", 0.3734, 0.6503, 0.5806], ["H", "4e", 0.3769, 0.077, 0.203], ["H", "4e", 0.3685, 0.6322, 0.9105], ["H", "4e", 0.4306, 0.2117, 0.6459], ["S", "4e", 0.1422, 0.7103, 0.1068], ["S", "4e", 0.2551, 0.1854, 0.4174]], "relaxed_in": "r²SCAN+rVV10", "starting_structure": "a measured one from the Crystallography Open Database"}, "values": {"filled_shells": {"C 2p": {"electrons_per_atom": 3.2, "centre_eV": -4.84, "lower_mark_eV": null, "upper_mark_eV": -1.1}, "H 1s": {"electrons_per_atom": 0.7, "centre_eV": -5.61, "lower_mark_eV": -9.7, "upper_mark_eV": -3.0}, "S 3p": {"electrons_per_atom": 4.2, "centre_eV": -2.65, "lower_mark_eV": -8.3, "upper_mark_eV": -0.3}}, "shares_within_0.3_eV_of_the_valence_band_top_percent": {"S 3p": 71, "C 2p": 22, "H 1s": 3, "the rest": 4}, "shares_within_0.3_eV_of_the_conduction_band_bottom_percent": {"S 3p": 69, "C 2p": 8, "H 1s": 2, "the rest": 21}, "shares_of_the_highest_filled_state_percent": {"S 3p": 73, "C 2p": 19, "H 1s": 3, "the rest": 4}, "shares_of_the_lowest_empty_state_percent": {"S 3p": 71, "C 2p": 6, "H 1s": 2, "the rest": 21}}, "ground_state": {"method": "r²SCAN+rVV10", "program": "our DFT code", "energy_above_hull_meV_per_atom": 161, "magnetic_order": "none"}, "notes_on_the_results": {"notes": ["Part of C 2p lies far down, among the s bands, which pull its lower mark down to −10.1 eV, so that isn't given as a value.", "The remaining notes are on the crystal's structure and ground state.", "Its volume ends 7% smaller than in the measured structure from which it began. The calculation leaves out thermal and zero-point expansion."]}, "run_times": {"this_property": ["Our DFT code, r²SCAN+rVV10 single point with density of states (72 atoms, 45 k-points, 264-point k-mesh for the density of states): 86 s on 16 vCPUs (AMD EPYC)."]}}